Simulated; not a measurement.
{"reaction": "Sn(NMe2)2 → Sn(NMe2) + NMe2", "what": "Loss of NMe2 from bis(dimethylamido)tin as a radical, in the gas", "ligands": {"NMe2": "dimethylamido"}, "about": "Each species is calculated as one uncharged molecule in vacuum, in its lowest form found, whatever its form in a real solid, liquid or vapour. Molecules are chosen to fill series, and some have never been made.", "series": ["Loss of NMe2 from M(NMe2)2 as a radical, in the gas", "Loss of X from SnX2 as a radical, in the gas", "Loss of NMe2 from Sn(NMe2)ₙ as a radical, in the gas"], "method": {"program": "Our DFT code, in Gaussian basis sets, with all electrons and scalar relativity (X2C).", "structures": "Shapes, conformers and spins were searched with the learned potential OrbMol-v2. The lowest few of each spin were then relaxed in PBE0-D3(BJ), which also gave the harmonic vibrations. That used x2c-TZVPPall on C and H, and the energies' basis on other atoms.", "energies": "Single points on those structures, each with a search for lower electronic states, in x2c-TZVPPall (quadruple zeta from K on) with added diffuse functions, and with no counterpoise correction. Open shells are unrestricted, and so is a singlet where that lowers it. Each species has the spin that is lowest in ωB97M-V, which is the main method. ωB97M(2) is a double hybrid.", "CCSD(T)": "On restricted Hartree–Fock orbitals, in x2c-TZVPPall, plus MP2's change on going to x2c-QZVPPall with added diffuse functions. Hf to Hg instead have cc-pwCVTZ-PP and cc-pwCVQZ-PP, with core potentials. The valence is correlated, with any shells just under it, and the rest is frozen. It isn't extrapolated to a complete basis.", "ωB97M-V in PySCF": "A repeat in a second code, PySCF, on the same structures, in def2-TZVPPD, which has core potentials beyond Kr and otherwise no relativity.", "thermal_terms": "An ideal gas at 1 bar, of rigid rotors with PBE0-D3(BJ)'s unscaled harmonic vibrations. The entropy of modes under about 100 cm⁻¹ is damped by Grimme's formula. Only one conformer counts, so entropies and free energies of floppy molecules are rough. All the methods share these terms, and the spin–orbit shift.", "charges_and_bond_orders": "Intrinsic charges and spin populations come from our DFT code's own form of intrinsic atomic orbitals, and bond orders are Wiberg–Mayer indices in similar orbitals.", "spin_orbit_coupling": "Its shift is that of self-consistent two-component PBE0, in a triple-zeta basis with spin–orbit core potentials on heavy atoms. A light degenerate radical has its first-order lowering instead, and a free F, Cl or Br atom has its hydride's shift plus that lowering (an atom's from our DFT code's built-in PBE atom)."}, "check_against_measurements": "This reaction counts as unchecked, as the check had too few cases like it. On 36 measured main-group bond enthalpies (nearly all to H, halogens or alkyls, and none of them to Ga or In), ωB97M-V is off by a mean of 10 kJ/mol (3.1%), and passes the marks that were set beforehand.", "check_of_the_search": "Of 139 random reactions that were searched again, with 2.5 times the effort and other random starts, 0 of 263 species and 2 of 32 saddles came out over 4 kJ/mol lower. The largest fall in a barrier was 41 kJ/mol (13%). The reaction enthalpies moved by a mean of 0.1 kJ/mol (0.04%). That leaves out 1 whose repeat hadn't ended.", "products_less_reactants": {"enthalpy_at_298_K_kJ_per_mol": {"ωB97M-V": 247.1, "PBE0-D3(BJ)": 236.6, "r²SCAN-D4": 229.8, "ωB97M(2)": 256.1, "CCSD(T)": 252.1, "ωB97M-V in PySCF": 245.7}, "agreement": "The 6 values agree on its sign. They span 26 kJ/mol, or 11% of ωB97M-V's.", "its_parts_kJ_per_mol": {"ωB97M-V electronic energy": 260.1, "spin–orbit shift": -2.7, "PBE0-D3(BJ) zero-point energy": -11.8, "heating to 298 K": 1.6}, "PBE0-D3(BJ)_entropy_at_298_K_J_per_mol_K": 183, "ωB97M-V_Gibbs_energy_at_1_bar_kJ_per_mol": {"298 K": 193, "500 K": 155, "700 K": 118}, "D3(BJ)_dispersion's_part_of_PBE0's_value_kJ_per_mol": 13.5}, "the_broken_bond_in_PBE0-D3(BJ)": {"ligand": "NMe2", "distances_Å": {"Sn–N": 2.044}, "bond_order": 0.98, "relaxed_force_constant_N_per_m": 270, "ligand's_intrinsic_charge_e": -0.33, "ligand's_Bader_charge_e": -0.54, "electronic_energy_to_part_the_unrelaxed_fragments_kJ_per_mol": 253, "their_relaxation_afterwards_kJ_per_mol": {"the rest": -3, "the ligand": -2}}, "ceilings_on_the_rate": {"method": "A rough ceiling, as no path was searched: the equilibrium constant, times the rate at which the two products would rejoin if every collision of hard spheres 5 Å across did so, and at most kT/h. A barrier to rejoining, a change of spin or the need to line up makes the real rate lower, perhaps by powers of ten. It's the forward rate alone, in the high-pressure limit, so a small molecule at a reactor's pressure can be far slower, and a surface far faster. The rates aren't checked against measurements, and an error of 10 kJ/mol changes one 8-fold at 300 °C. The methods share their entropies, whose error can be tenfold too, and isn't in the spread.", "200 °C": {"log10_of_the_rate_per_s": {"ωB97M-V": -7.8, "PBE0-D3(BJ)": -6.7, "r²SCAN-D4": -5.9, "ωB97M(2)": -8.8, "CCSD(T)": -8.4}, "spread_across_methods_in_powers_of_ten": 2.9, "in_ωB97M-V": {"set_by": "the products' parting", "ΔH_kJ_per_mol": 245, "log10_of_the_prefactor_of_exp(−ΔH/RT)_per_s": 19.3}}, "300 °C": {"log10_of_the_rate_per_s": {"ωB97M-V": -3.1, "PBE0-D3(BJ)": -2.2, "r²SCAN-D4": -1.5, "ωB97M(2)": -3.9, "CCSD(T)": -3.6}, "spread_across_methods_in_powers_of_ten": 2.4, "in_ωB97M-V": {"set_by": "the products' parting", "ΔH_kJ_per_mol": 244, "log10_of_the_prefactor_of_exp(−ΔH/RT)_per_s": 19.2}}, "400 °C": {"log10_of_the_rate_per_s": {"ωB97M-V": 0.2, "PBE0-D3(BJ)": 1.0, "r²SCAN-D4": 1.6, "ωB97M(2)": -0.5, "CCSD(T)": -0.2}, "spread_across_methods_in_powers_of_ten": 2.0, "in_ωB97M-V": {"set_by": "the products' parting", "ΔH_kJ_per_mol": 243, "log10_of_the_prefactor_of_exp(−ΔH/RT)_per_s": 19.1}}}, "species": [{"species": "Sn(NMe2)2", "name": "bis(dimethylamido)tin", "formula": "C4H12N2Sn", "spin": "singlet", "spins_tried": ["singlet", "triplet"], "starts_relaxed": {"by the learned potential": 38, "by DFT, until clearly higher": 2}, "in_PBE0-D3(BJ)": {"bonds_to_the_centre": [{"ligand": "NMe2", "count": 2, "distances_Å": {"Sn–N": 2.044}, "bond_order": 0.98, "relaxed_force_constant_N_per_m": 270, "ligand's_intrinsic_charge_e": -0.33}], "angles_degrees": {"N–Sn–N": [99]}, "centre's_charge_e": {"intrinsic": 0.67, "Bader": 1.09}, "dipole_moment_D": 0.32, "highest_filled_level_eV": -5.69, "orbital_gap_eV": 4.2, "zero_point_energy_kJ_per_mol": 427.7, "entropy_at_298_K_J_per_mol_K": 421, "strongest_harmonic_infrared_bands_[cm⁻¹,km/mol]": [[984, 211], [1237, 68], [2965, 467], [2970, 68], [2997, 197]], "atoms_Å": "Sn 0.000 0.000 0.000; C 0.663 -2.885 -0.578; N 1.199 -1.654 -0.057; C 2.598 -1.756 0.256; H 1.229 -3.236 -1.453; H -0.379 -2.757 -0.886; H 0.685 -3.694 0.167; H 2.795 -2.432 1.102; H 3.016 -0.780 0.502; H 3.160 -2.150 -0.603; C 0.815 2.510 1.457; N 1.024 1.087 1.395; C 1.882 0.613 2.447; H 0.431 2.823 2.439; H 1.744 3.072 1.280; H 0.094 2.833 0.700; H 1.521 0.959 3.426; H 1.906 -0.476 2.471; H 2.916 0.974 2.343"}}, {"species": "Sn(NMe2)", "name": "(dimethylamido)tin", "formula": "C2H6NSn", "spin": "doublet", "⟨S²⟩_in_ωB97M-V": 0.754, "spins_tried": ["doublet", "quartet"], "starts_relaxed": {"by the learned potential": 34, "by DFT, until clearly higher": 2}, "in_PBE0-D3(BJ)": {"bonds_to_the_centre": [{"ligand": "NMe2", "count": 1, "distances_Å": {"Sn–N": 2.028}, "bond_order": 1.14, "relaxed_force_constant_N_per_m": 291, "ligand's_intrinsic_charge_e": -0.26}], "centre's_charge_e": {"intrinsic": 0.26, "Bader": 0.5}, "centre's_intrinsic_spin_population": 1.03, "dipole_moment_D": 0.93, "highest_filled_level_eV": -4.43, "orbital_gap_eV": 2.36, "zero_point_energy_kJ_per_mol": 213.2, "entropy_at_298_K_J_per_mol_K": 325, "strongest_harmonic_infrared_bands_[cm⁻¹,km/mol]": [[995, 93], [1222, 36], [2979, 222], [3015, 77], [3112, 23]], "atoms_Å": "Sn 0.000 0.000 0.000; C 0.922 2.908 -0.393; N 1.304 1.519 -0.326; C 2.721 1.334 -0.519; H -0.153 3.019 -0.242; H 1.178 3.347 -1.367; H 1.437 3.501 0.375; H 3.301 1.869 0.246; H 3.045 1.716 -1.497; H 2.982 0.276 -0.464"}}, {"species": "NMe2", "name": "dimethylaminyl radical", "formula": "C2H6N", "smiles": "C[N]C", "spin": "doublet", "⟨S²⟩_in_ωB97M-V": 0.754}], "run_times": ["search over shapes, conformers and spins, with the learned potential OrbMol-v2, 3 runs (9 to 19 atoms): 11 to 116 s each on 4 vCPUs (AMD EPYC).", "PBE0-D3(BJ) relaxations and vibrations, in our DFT code (19 atoms): 229 s on 8 vCPUs (AMD EPYC).", "single points in four functionals, with PBE0's charges and bond orders, in our DFT code (19 atoms): 103 s on 8 vCPUs (AMD EPYC).", "PBE0-D3(BJ) relaxations and vibrations, in our DFT code, 2 runs (9 to 10 atoms): 16 to 164 s each on 4 vCPUs (AMD EPYC).", "single points in four functionals, with PBE0's charges and bond orders, in our DFT code, 2 runs (9 to 10 atoms): 31 to 77 s each on 4 vCPUs (AMD EPYC).", "PBE0 single points without and with spin–orbit coupling, in our DFT code (19 atoms): 17 s on 8 vCPUs (AMD EPYC).", "CCSD(T) in a triple-zeta basis, and MP2 in a quadruple-zeta one, in our DFT code, 2 runs (10 to 19 atoms): 96 to 346 s each on 16 vCPUs (AMD EPYC).", "PBE0 single points without and with spin–orbit coupling, in our DFT code, 2 runs (9 to 10 atoms): 23 to 33 s each on 4 vCPUs (AMD EPYC).", "CCSD(T) in a triple-zeta basis, and MP2 in a quadruple-zeta one, in our DFT code (9 atoms): 28 s on 8 vCPUs (AMD EPYC).", "PBE0-D3(BJ) single points of the two unrelaxed fragments, in our DFT code (10 atoms): 12 s on 4 vCPUs (AMD EPYC)."]}